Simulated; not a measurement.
{"formula": "Fe3(SO4)4·2H2O", "space_group": "P2_1/c", "property": "effective masses", "method": {"name": "r²SCAN+U without spin–orbit coupling or phonons, as the bare bands' conductivity masses, averaged over each edge's carriers at 300 K", "program": "The DFT code and BoltzTraP2 26.3.1"}, "notes": ["A carrier's mass is the harmonic mean over directions.", "The distance to the next band is the least at one k-point, among the states within 0.1 eV of the edge.", "The moments are held in their order, which a real crystal may have lost at 300 K. Another order, even of nearly the same energy, can halve or double a heavy mass.", "Values are capped at 50 mₑ. A heavier mass is only rough, and the interpolation's noise can make it far too light.", "These masses can depend strongly on the U, and with the same U two codes differed by a quarter in one of our tests. Real carriers in such a crystal may hop as small polarons, which are left out.", "The remaining notes are on the crystal's structure and ground state.", "In our tests on oxides, the gap in r²SCAN with a U missed measured ones by 0.5 eV on average, and was about as often too wide as too narrow.", "r²SCAN+U can choose the wrong magnetic order, or give one to a crystal that really has none."], "caution": "Some of these results are doubtful; see the notes after them.", "values": {"electron_mass_mₑ": "over 50", "electron_masses_by_direction_mₑ": {"along b": "over 50", "at 2° from c": "over 50", "at 2° from the normal to the bc plane": "over 50"}, "electron_density_of_states_mass_mₑ": 28, "effective_density_of_conduction_states_at_300_K_per_cm3": 3.7e+21, "distance_to_the_next_conduction_band_of_its_spin_eV": 0.0, "hole_mass_mₑ": "over 50", "hole_masses_by_direction_mₑ": {"along b": "over 50", "along c": "over 50", "normal to the bc plane": "over 50"}, "hole_density_of_states_mass_mₑ": 22, "effective_density_of_valence_states_at_300_K_per_cm3": 2.6e+21, "distance_to_the_next_valence_band_of_its_spin_eV": 0.0}, "structure": {"cell": {"a": 5.143, "b": 14.312, "c": 9.655, "beta": 118.98}, "sites": [["Fe", "2a", 0, 0, 0], ["Fe", "4e", 0.2787, 0.154, 0.5265], ["H", "4e", 0.1144, 0.6722, 0.4364], ["H", "4e", 0.36, 0.6059, 0.4389], ["S", "4e", 0.0154, 0.6708, 0.7309], ["S", "4e", 0.4017, 0.5674, 0.1789], ["O", "4e", 0.0151, 0.0707, 0.7992], ["O", "4e", 0.0931, 0.1987, 0.6574], ["O", "4e", 0.1083, 0.6041, 0.1432], ["O", "4e", 0.1585, 0.2211, 0.9208], ["O", "4e", 0.2244, 0.6151, 0.4818], ["O", "4e", 0.3299, 0.7025, 0.8023], ["O", "4e", 0.3736, 0.0263, 0.6107], ["O", "4e", 0.4182, 0.0637, 0.1475], ["O", "4e", 0.4596, 0.131, 0.3864]], "relaxed_in": "r²SCAN+U (U = 2.5 eV on Fe)", "starting_structure": "a measured one from the Crystallography Open Database"}, "ground_state": {"method": "r²SCAN+U", "program": "dft", "energy_above_hull_meV_per_atom": 4, "magnetic_order": "antiferromagnetic"}, "notes_on_the_results": {"notes": ["Electrons: 150 mₑ along b, 270 at 2° from c and 1200 at 2° from the normal to the bc plane, with a harmonic mean of 270. Their density-of-states mass, with all bands and valleys, is 27.8 mₑ. At the edge's own wavevector, the next band of its spin lies 0.02 eV higher. Among the states within 0.1 eV of the edge, that vertical distance falls to zero.", "Holes: 440 mₑ along b, 1300 along c and 24000 normal to the bc plane, with a harmonic mean of 960. Their density-of-states mass, with all bands and valleys, is 22.2 mₑ. At the edge's own wavevector, the next band of its spin lies 0.01 eV lower. Among the states within 0.1 eV of the edge, that vertical distance falls to zero.", "The gap of these bands, 0.61 eV, is well under HSE06's, 1.09, but HSE06 can overstate the gaps of such compounds, so either may be the nearer.", "The magnetic cell is twice as large as the crystal's primitive cell. That folds the bands, so the next band can be the same one, brought from another wavevector.", "The interpolation failed our checks on a uniform k-mesh of 48 points, so these masses are from one of 120, with any finer points near the band edges.", "A check of the slopes at some points suggests that the interpolation makes the holes about 7% too light."], "on_the_method": {"known_error": "We have no test on magnets or on bands as narrow as its electrons' and holes', whose masses depend strongly on the functional and the U, and whose real carriers often hop as small polarons."}}, "run_times": {"this_property": ["r²SCAN+U single point with band energies, 14 runs (116 atoms, 40 k-points, spin-polarised): from 2.0 min (bands at 2 k-points) to 12 min (bands at 160 k-points) on 16 vCPUs (AMD EPYC), summing to 1.8 h.", "BoltzTraP2, band interpolation and Boltzmann transport, 2 runs (116 atoms, 28 bands): 5 s (20 irreducible k-points) and 6 s (57 irreducible k-points) on 4 vCPUs (AMD EPYC).", "Together these used 28 vCPU-hours."]}}